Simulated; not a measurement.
{"formula": "BaAgAs", "space_group": "P6_3/mmc", "property": "point defect", "of": {"defect": "Se on As's site"}, "method": {"name": "r²SCAN+rVV10 supercell at one k-point, searched from several starting structures in PBEsol, corrected for its size, and set against HSE06's band edges", "program": "VASP 6.6.1, with our DFT code for the band edges and the permittivity, and pydefect 0.10.1 for the correction"}, "notes": ["Only the nearest neighbours are listed, so longer bonds may be left out."], "caution": "Some of these results are doubtful; see the notes after them.", "structure": {"cell": {"a": 4.607, "c": 8.91}, "sites": [["Ba", "2a", 0, 0, 0], ["Ag", "2c", "1/3", "2/3", 0.25], ["As", "2d", "1/3", "2/3", 0.75]], "relaxed_in": "r²SCAN+rVV10", "starting_structure": "a measured one from the Crystallography Open Database"}, "values": {"host_band_gap_eV": 0.69, "stable_charges": [1, 0], "transition_levels": [{"charges": "+1/0", "above_valence_band_eV": 0.69, "below_conduction_band_eV": 0.0, "kind": "shallow donor"}], "formation_energy_with_fermi_level_at_valence_band_top_eV": {"+1": 1.16, "0": 1.85}, "formation_energy_with_fermi_level_in_mid_gap_eV": 1.51, "growth_for_these_energies": {"favours_the_defect": "most", "chemical_potentials_from_elements_at_0_K_eV": {"Se": -2.12, "As": -0.17}, "in_equilibrium_with": ["elemental Ag", "solid BaSe from the Materials Project"]}}, "ground_state": {"method": "r²SCAN+rVV10", "program": "our DFT code", "energy_above_hull_meV_per_atom": 0, "magnetic_order": "none"}, "notes_on_the_results": {"notes": ["Charges from +1 to −1 were calculated, in a supercell of 48 atoms whose images lie 12.0 Å apart. There, at one mean-value k-point, away from Γ, VASP relaxed ten defect structures with PBEsol, and then, with r²SCAN+rVV10, the best at each charge that the defect held. A relaxation stops, often at its first step in the second functional, once it is predicted to gain under 4 meV more in the first or 8 meV in the second, and that gain is counted. One that runs out of steps may have up to 50 meV left. The size correction (after Kumagai and Oba) uses a static permittivity of 20 to 22 by axis, from our DFT code's perturbation theory with r²SCAN. That functional gives this crystal a direct gap of only 0.41 eV, so the permittivity is a rough one, from a coarse k-mesh that avoids the points of high symmetry.", "Aligned by the mean electrostatic potential, HSE06's valence-band top lies 0.20 eV below r²SCAN+rVV10's, and its conduction-band bottom 0.19 eV above r²SCAN+rVV10's, whose gap is 0.30 eV with the supercell's settings. Unless it is said below, a deep level stays put while those edges move, so its depth changes by that edge's shift.", "The level (+1/0) is shallow: no deeper state of its electron was found by a search that began in PBEsol, and a hydrogen-like model with a calculated band mass of 0.081 free-electron masses binds it by under 0.01 eV.", "At a charge of +1, it has 3 Ag at 2.78 Å and 6 Ba at 3.50 Å, where As had 3 Ag at 2.66 Å and 6 Ba at 3.47 Å.", "At a charge of −1 the extra electrons spread widely from each of the search's usual starting structures that settled in PBEsol, whose conduction band lies too low. So four distorted starting structures were relaxed again at a k-point where that band lies 0.17 eV higher. None gave a settled structure with those electrons localised in the gap. A DX centre isn't ruled out.", "The remaining notes are on the crystal's structure and ground state.", "In r²SCAN+rVV10, a gap as narrow as this crystal's is often half the real one, or less."], "on_the_method": {"known_error": "Twenty donors' levels were 0.15 eV from measured ones on average, but the seven deeper than 0.1 eV were 0.4 off and the worst 1.4; formation energies were 0.5 eV off for Schottky and Frenkel pairs, nearly all in halides, and a like calculation of neutral oxygen vacancies was 0.8 eV off."}}, "run_times": {"this_property": ["Our DFT code, r²SCAN single point, 2 runs (6 atoms): 6 s (75 k-points) and 8 s (320 k-points) on 4 vCPUs (AMD EPYC).", "Our DFT code, r²SCAN single point with band energies, 2 runs (6 atoms, 196 k-points): 8 s (bands at 3 k-points) and 19 s (bands at 76 k-points) on 4 vCPUs (AMD EPYC).", "Our DFT code, HSE06 single point (6 atoms, 108 k-points): 23 s on 16 vCPUs (Intel Xeon).", "Our DFT code, r²SCAN single point with band energies (6 atoms, 196 k-points, bands at 4 k-points): 10 s on 4 vCPUs (Intel Xeon).", "Our DFT code, r²SCAN DFPT permittivity and Born charges with their ground state (6 atoms, 75 k-points): 5.0 min on 4 vCPUs (Intel Xeon).", "Our DFT code, r²SCAN DFPT Γ-point phonons with their ground state (6 atoms, 75 k-points): 16 min on 4 vCPUs (Intel Xeon).", "pydefect, finite-size charge corrections, 9 runs: 2 to 3 s each on 4 vCPUs, summing to 20 s.", "Its runs, timed or not, include those on the perfect crystal, and any on an element, but not those behind its hull of competing phases."]}}